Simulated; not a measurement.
{"formula": "WMn3Pt12", "space_group": "P4/mmm", "property": "Bader charges", "method": {"name": "r²SCAN, with Bader's analysis of the density", "program": "our DFT code", "known_error": "In our tests on over 100 crystals, our DFT code's and VASP's mean charges of an element differed by 0.01 e in the median, and by about 0.3 e at most, in perchlorates, where our DFT code's match a calculation with all the electrons."}, "notes": ["A Bader charge is not an oxidation state: in a salt it's usually smaller, and in an alloy it also counts how the atoms share the space.", "Our own script averages the atoms' charges, and gives any maximum of the density on a bond between two like atoms of a non-metal or metalloid to those atoms.", "Electrons between the atoms, as in an electride, count as an atom's unless the density has a maximum there.", "The values leave out spin–orbit coupling.", "The remaining notes are on the crystal's structure and ground state.", "r²SCAN can give a metal moments that are too large, or that the real one lacks, and can choose the wrong order."], "caution": "The crystal's structure or ground state is in some doubt; see the notes after the results.", "values": {"mean_charges_e": {"W": 1.45, "Mn": 1.12, "Pt": -0.4}, "mean_basin_volumes_Å3": {"W": 12.3, "Mn": 9.7, "Pt": 16.6}}, "structure": {"cell": {"a": 3.923, "c": 15.67}, "sites": [["W", "1a", 0, 0, 0], ["Mn", "1b", 0, 0, 0.5], ["Mn", "2g", 0, 0, 0.2548], ["Pt", "1c", 0.5, 0.5, 0], ["Pt", "1d", 0.5, 0.5, 0.5], ["Pt", "2h", 0.5, 0.5, 0.2493], ["Pt", "4i", 0, 0.5, 0.1224], ["Pt", "4i", 0, 0.5, 0.3756]], "relaxed_in": "r²SCAN", "starting_structure": "a calculated one from the Alexandria database"}, "ground_state": {"method": "r²SCAN", "program": "our DFT code", "energy_above_hull_meV_per_atom": 7, "magnetic_order": "ferromagnetic", "kind_of_order_is_decided_in_this_method": false}, "notes_on_the_results": {"notes": ["The remaining notes are on the crystal's structure and ground state.", "The magnetic order is undecided, since the lowest states are too close to rank with confidence."]}, "run_times": {"this_property": ["Our DFT code, r²SCAN single point with Bader charges (16 atoms, 1,152 k-points, spin-polarised): 3.4 min on 16 vCPUs (Intel Xeon)."]}}